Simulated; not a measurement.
{"formula": "Sr2HgIrO6", "space_group": "R-3", "property": "magnetic ground state among collinear orders", "method": {"name": "r²SCAN", "program": "dft", "known_error": "On insulators without a U in our tests, it told rightly whether a magnet has a net moment or is an antiferromagnet in 124 of 135, missed measured ordered moments by 0.4 μB on average, and gave an order to 9 of 22 that really have none. Its competing phases and elements may have used any of our builds. Put on one zero, their energies agreed within 0.13 meV per atom in nine of ten, but about one magnetic run in fifty ended in another state."}, "notes": ["The moments are spins alone, and a site's is that within a sphere whose radius is about 0.4 of its atom's shortest bond. That holds only a third to three quarters of a 4d or 5d ion's spin.", "The values with spin–orbit coupling rest on a further run, with no atom moved and the spins started along c. All the others leave it out.", "The magnetic orders were compared without spin–orbit coupling, which is strong on Ir, and can change which is lowest."], "caution": "Some of these results are doubtful; see the notes after them.", "values": {"magnetic_order": "antiferromagnetic", "kind_of_order_is_decided_in_this_method": true, "net_moment_μB_per_formula_unit": 0.0, "site_moments_μB": {"Ir": [1.15, -1.15], "O": [0.17, -0.17]}, "with_spin_orbit": {"sizes_of_spin_moments_μB": {"Ir": 1.08, "O": 0.16}}, "without_it_on_the_same_k_points": {"sizes_of_spin_moments_μB": {"Ir": 1.15, "O": 0.17}}, "list_of_orders": [{"order": "the ground state's order (spins opposed in 2/3 of the Ir–Ir pairs at 5.71 Å)", "energy_meV_per_magnetic_atom": -17.1}, {"order": "spins opposed in all of the Ir–Ir pairs at 5.71 Å", "energy_meV_per_magnetic_atom": -15.0}, {"order": "spins opposed in 1/3 of the Ir–Ir pairs at 5.71 Å", "energy_meV_per_magnetic_atom": -13.2}, {"order": "parallel spins", "energy_meV_per_magnetic_atom": 0}]}, "structure": {"cell": {"a": 5.956, "c": 13.678}, "sites": [["Sr", "6c", 0, 0, 0.2567], ["Hg", "3a", 0, 0, 0], ["Ir", "3b", 0, 0, 0.5], ["O", "18f", 0.0437, 0.4345, 0.2478]], "relaxed_in": "r²SCAN", "starting_structure": "a calculated one from the Alexandria database"}, "ground_state": {"method": "r²SCAN", "program": "dft", "energy_above_hull_meV_per_atom": 46}, "notes_on_the_results": {"notes": ["By their coarse meshes of k-points, the list's energies can be several meV off.", "Spins are opposed in 2/3 of the Ir–Ir pairs at 5.71 Å and in 2/3 at 5.96 Å. The spins form alternating (012) layers, 4.1 Å apart.", "This is the lowest state found from five collinear starts. The list's distances and energies, per Ir, are from rougher runs with fewer k-points, on the structure relaxed from parallel spins. With the full k-points, and relaxed only where that promised a gain, this state lies 17.0 meV per Ir below parallel spins. Relaxing this order promised next to no gain, so its structure is the one to which the parallel start relaxed. The list leaves out the state without moments, which lies at +607.", "Without a U, the gap in r²SCAN of a compound with moments on an open d shell can be several times too narrow."]}}